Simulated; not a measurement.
{"formula": "KBaNpS4", "space_group": "I4mm", "property": "band gap", "method": {"name": "HSE06, without phonons or spin–orbit coupling", "program": "dft", "known_error": "We have no test on such magnets, and in our tests on four magnetic dioxides of actinides HSE06 missed the measured gap by 0.3 eV on average."}, "notes": ["Whether the gap is direct is judged in the zone of the magnetic cell, which is twice as large as the crystal's primitive cell and folds its bands.", "Spin–orbit coupling, which is left out, splits a partly filled f shell, and may change this gap markedly.", "The remaining notes are on the crystal's structure and ground state.", "A partly filled 5f shell has several states in r²SCAN, and a calculation can end in one that is up to 0.1 eV per atom above the lowest, with another gap and another ranking of the magnetic orders.", "The ground state's moments on neptunium are the spins alone, without the orbital moments that spin–orbit coupling brings. The real moments on neptunium, and their order, may be quite different, or they may vanish.", "r²SCAN puts the filled 5f levels of neptunium too high and the empty ones too low, so the real gap may be much wider than r²SCAN's.", "r²SCAN+rVV10 can choose the wrong magnetic order, or give one to a crystal that really has none."], "caution": "The crystal's structure or ground state is in some doubt; see the notes after the results.", "values": {"band_gap_eV": 1.51, "gap_type": "direct", "least_direct_gap_eV": 1.51, "band_gap_with_spin_orbit_eV": null}, "structure": {"cell": {"a": 5.185, "c": 15.522}, "sites": [["K", "2a", 0, 0, 0], ["Ba", "2a", 0, 0, 0.276], ["Np", "2a", 0, 0, 0.6364], ["S", "2a", 0, 0, 0.476], ["S", "2a", 0, 0, 0.8], ["S", "4b", 0, 0.5, 0.1435]], "relaxed_in": "r²SCAN+rVV10", "starting_structure": "a calculated one from the Alexandria database"}, "ground_state": {"method": "r²SCAN+rVV10", "program": "dft", "energy_above_hull_meV_per_atom": 112, "band_gap_eV": 0.75, "band_gap_with_spin_orbit_eV": 0.57, "magnetic_order": "antiferromagnetic", "kind_of_order_is_decided_in_this_method": false}, "notes_on_the_results": {"notes": ["HSE06 with spin–orbit coupling isn't set up here for magnets. The change that the coupling makes in r²SCAN+rVV10 would leave a gap of 1.33 eV, but what it does to this partly filled shell there needn't hold in HSE06.", "The remaining notes are on the crystal's structure and ground state.", "The magnetic order is undecided, since the states that were compared may fill their orbitals differently.", "In its magnetic order, a distortion strains the crystal by up to 0.5% and shifts atoms by up to 0.02 Å, which is averaged out in the structure that is given.", "A run with spin–orbit coupling can settle in several states, so it was started both afresh and from the saved density of a run without the coupling. The start from the density gives the values with the coupling, since it ended 80 meV per Np atom below the fresh start, which had a gap of 0.15 eV. These starts can't rule out a still lower state. Each run that read the density was on the DFT code, and its time includes a repeat of the run that saved it."]}, "run_times": {"this_property": ["HSE06 single point with band energies, 2 runs (14 atoms, 24 k-points, bands at 4 k-points, spin-polarised): 5.8 to 17 min each on 16 vCPUs (AMD EPYC).", "PBEsol+U single point, 3 runs (14 atoms, 9 k-points, spin-polarised): 14 to 61 s each on 4 vCPUs (Intel Xeon), summing to 1.7 min.", "PBEsol+U search for the lowest filling of the orbitals (14 atoms, 9 k-points, spin-polarised, light settings): 2.5 min on 4 vCPUs (Intel Xeon).", "Together these used 6.4 vCPU-hours."]}}